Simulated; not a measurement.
{"formula": "Ca2GeAs2", "space_group": "Cmc2_1", "property": "refractive index and optical absorption", "method": {"name": "r²SCAN by independent particles, moved to HSE06's gap, without excitons, local fields, phonons or spin–orbit coupling", "program": "dft", "known_error": "In our tests on 54 crystals with direct gaps over 1.2 eV, it missed the refractive index measured below the gap by 3% on average, while Abbe numbers were about a quarter too high, and absorption near the edge was often only half the measured."}, "notes": ["Coordinates of k are in the reciprocal axes of the conventional cell."], "caution": "Some of these results are doubtful; see the notes after them.", "structure": {"cell": {"a": 3.952, "b": 19.444, "c": 6.336}, "sites": [["Ca", "4a", 0, 0.0378, 0], ["Ca", "4a", 0, 0.1937, 0.312], ["Ge", "4a", 0, 0.389, 0.2063], ["As", "4a", 0, 0.189, 0.7974], ["As", "4a", 0, 0.4214, 0.8298]], "relaxed_in": "r²SCAN", "starting_structure": "a calculated one from the Open Quantum Materials Database"}, "values": {"refractive_index_at_long_wavelengths": 3.53, "electronic_permittivity": 12.5, "refractive_index_at_589_nm": 3.81, "refractive_index_at_589_nm_by_polarisation": {"along a": 3.77, "along b": 3.63, "along c": 4.02}, "birefringence_at_long_wavelengths": 0.205, "birefringence_at_589_nm": 0.387, "abbe_number": null, "onset_of_direct_absorption_at_1_per_μm_eV": 0.91, "onset_above_band_gap_eV": 0.38, "onset_of_direct_absorption_at_10_per_μm_eV": 1.77, "direct_absorption_at_589_nm_per_μm": 21, "efficiency_of_an_ideal_solar_cell_0.5_μm_thick_by_direct_absorption_percent": 12.5}, "ground_state": {"method": "r²SCAN", "program": "dft", "energy_above_hull_meV_per_atom": 91, "magnetic_order": "none"}, "notes_on_the_results": {"notes": ["Every transition is moved up by 0.18 eV, which makes the least direct gap 0.91 eV, as in HSE06. The band gap in HSE06 is 0.53 eV, and without phonons nothing is absorbed between the two.", "The transition across r²SCAN's least direct gap, at a point near k = (0, 1, 0.2), is weak: its Kane energy 2|p|²/m is 0.68 eV, as a mean over polarisations (0.00 along a, 2.0 along b and 0.00 along c). The first transition at that point whose mean Kane energy is 1 eV or more lies 1.66 eV higher.", "Some polarisation reaches 1 per μm at 0.91 eV, and at 1.20 eV all of them do, a spread of 0.30 eV. By axis, it is first reached at 1.19 eV along a, 0.91 eV along b and 1.20 eV along c.", "Up to 8 eV, the mean ε₂, smoothed by 0.1 eV, has a peak of 16 at 3.8 eV.", "Light of 589 nm lies above the direct gap, so the index there is the real part of a complex one, which we haven't tested and which can change fast with the wavelength. The mean index rises by 0.1671 from 656 to 486 nm, for an Abbe number of 16.8, which doesn't count, since the crystal absorbs at or near those wavelengths.", "Sunlight (AM1.5G) offers 65.7 mA/cm² above the band gap of 0.53 eV, of which a film 500 nm thick on a mirror, with no reflection at its front, absorbs 51.6 by direct transitions. With only the radiative loss of a perfect absorber with that gap, a film's efficiency would be 12.5%.", "The onsets share the error of HSE06's gap. In our tests on 27 semiconductors to which it gave under 1 eV, HSE06 missed the measured gap by 0.2 eV on average.", "The remaining notes are on the crystal's structure and ground state.", "Another structure of this formula, one built by analogy with a form of Ba₂GeAs₂, in space group P2_1/c, lies 35 meV per atom below the crystal.", "In r²SCAN, a gap as narrow as this crystal's is often half the real one, or less."]}, "run_times": {"this_property": ["HSE06 single point with band energies (10 atoms, 100 k-points, bands at 7 k-points): 64 s on 16 vCPUs (Intel Xeon).", "r²SCAN single point with independent-particle optics (10 atoms, 162 k-points, 129 bands, k·p interpolation between the k-points): 1.8 min on 4 vCPUs (Intel Xeon).", "r²SCAN single point with independent-particle optics (10 atoms, 162 k-points, 1 k-point for the optics, 36 empty bands): 53 s on 4 vCPUs (Intel Xeon).", "Together these used 28 vCPU-minutes."]}}